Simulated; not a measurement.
{"formula": "CsRb(BF4)2", "space_group": "R-3m", "property": "Bader charges", "method": {"name": "r²SCAN, with Bader's analysis of the density", "program": "our DFT code", "known_error": "In our tests on over 100 crystals, our DFT code's and VASP's mean charges of an element differed by 0.01 e in the median, and by about 0.3 e at most, in perchlorates, where our DFT code's match a calculation with all the electrons."}, "notes": ["A Bader charge is not an oxidation state: in a salt it's usually smaller, and in an alloy it also counts how the atoms share the space.", "Our own script averages the atoms' charges, and gives any maximum of the density on a bond between two like atoms of a non-metal or metalloid to those atoms.", "The remaining notes are on the crystal's structure and ground state.", "The gap of a halide in r²SCAN is typically 25 to 35% too narrow, by our tests."], "values": {"mean_charges_e": {"Cs": 0.96, "Rb": 0.94, "B": 2.52, "F": -0.87}, "mean_basin_volumes_Å3": {"Cs": 36.4, "Rb": 25.2, "B": 1.0, "F": 16.5}}, "structure": {"cell": {"a": 5.502, "c": 22.935}, "sites": [["Cs", "3a", 0, 0, 0], ["Rb", "3b", 0, 0, 0.5], ["B", "6c", 0, 0, 0.2407], ["F", "6c", 0, 0, 0.1796], ["F", "18h", 0.1386, 0.8614, 0.2614]], "relaxed_in": "r²SCAN", "starting_structure": "a calculated one, made by putting other elements into a structure from the Materials Project or the Crystallography Open Database and relaxing it with the learned potential PET-OMat"}, "ground_state": {"method": "r²SCAN", "program": "our DFT code", "energy_above_hull_meV_per_atom": 4, "magnetic_order": "none"}, "notes_on_the_results": {"notes": ["The basins leave out 2% of the cell, where the density is under 0.001 electrons per bohr³."]}, "run_times": {"this_property": ["Our DFT code, r²SCAN single point with Bader charges (12 atoms, 196 k-points): 7 s on 4 vCPUs (AMD EPYC)."]}}